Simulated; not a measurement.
{"formula": "K2ZnSiTe4", "space_group": "I-42m", "property": "Bader charges", "method": {"name": "r²SCAN+rVV10, with Bader's analysis of the density", "program": "our DFT code", "known_error": "In our tests on over 100 crystals, our DFT code's and VASP's mean charges of an element differed by 0.01 e in the median, and by about 0.3 e at most, in perchlorates, where our DFT code's match a calculation with all the electrons."}, "notes": ["A Bader charge is not an oxidation state: in a salt it's usually smaller, and in an alloy it also counts how the atoms share the space.", "Our own script averages the atoms' charges, and gives any maximum of the density on a bond between two like atoms of a non-metal or metalloid to those atoms.", "The values leave out spin–orbit coupling.", "The remaining notes are on the crystal's structure and ground state.", "Without spin–orbit coupling, a narrow gap in r²SCAN+rVV10 of a compound of Sb, Te, Hg or Tl can be too wide as well as too narrow.", "With spin–orbit coupling a gap in r²SCAN+rVV10 is usually too narrow, so it needn't be nearer the real one than the gap without."], "values": {"mean_charges_e": {"K": 0.79, "Zn": 0.61, "Si": 0.86, "Te": -0.76}, "mean_basin_volumes_Å3": {"K": 21.0, "Zn": 16.7, "Si": 16.1, "Te": 43.5}}, "structure": {"cell": {"a": 8.49, "c": 6.897}, "sites": [["K", "4c", 0, 0.5, 0], ["Zn", "2a", 0, 0, 0], ["Si", "2b", 0, 0, 0.5], ["Te", "8i", 0.1634, 0.1634, 0.2659]], "relaxed_in": "r²SCAN+rVV10", "starting_structure": "a calculated one, made by putting other elements into a structure from the Materials Project or the Crystallography Open Database and relaxing it with the learned potential PET-OMat"}, "ground_state": {"method": "r²SCAN+rVV10", "program": "our DFT code", "energy_above_hull_meV_per_atom": 0, "magnetic_order": "none"}, "run_times": {"this_property": ["Our DFT code, r²SCAN+rVV10 single point with Bader charges (8 atoms, 192 k-points): 40 s on 4 vCPUs (Intel Xeon)."]}}